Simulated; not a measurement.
{"formula": "Tl2Al2O(PO4)2", "space_group": "P-1", "property": "band gap", "method": {"name": "HSE06, without phonons or spin–orbit coupling, but for the values that name the coupling", "program": "dft", "known_error": "In our tests on 56 compounds of Tl, Pb or Bi, HSE06 without spin–orbit coupling missed the measured gap by 0.5 eV on average, and was usually too wide."}, "notes": ["HSE06's band edges were sought on its k-mesh, at points where the ground state's bands lie at or near their edges, and where its own levels pointed to a narrower gap. So a place that symmetry doesn't fix is usually taken from those bands, and is only rough.", "The change that spin–orbit coupling makes to the gap is from HSE06 made self-consistent with it.", "In our tests on 16 gaps under 4 eV, HSE06 with the coupling was 0.2 eV narrower than measured on average, and it can be 1 eV narrower in an ionic crystal.", "Coordinates of k are in the reciprocal axes of the conventional cell."], "values": {"band_gap_eV": 5.06, "gap_type": "indirect", "valence_top_at": "zone-boundary point k = (0.5, 0, 0)", "conduction_bottom_at": "near k = (0, 0.4, −0.6)", "least_direct_gap_eV": 5.38, "least_direct_gap_at": "near k = (0.02, 0.28, −0.53)", "band_gap_with_spin_orbit_eV": 4.86, "least_direct_gap_with_spin_orbit_eV": 5.18}, "structure": {"cell": {"a": 4.882, "b": 7.2, "c": 7.744, "alpha": 100.87, "beta": 108.07, "gamma": 109.55}, "sites": [["Tl", "2i", 0.1722, 0.8013, 0.6166], ["Al", "2i", 0.1675, 0.2382, 0.9828], ["P", "2i", 0.3935, 0.6769, 0.233], ["O", "1a", 0, 0, 0], ["O", "2i", 0.0825, 0.7055, 0.2], ["O", "2i", 0.3136, 0.4429, 0.201], ["O", "2i", 0.3631, 0.1876, 0.5668], ["O", "2i", 0.5057, 0.7399, 0.0779]], "relaxed_in": "r²SCAN", "starting_structure": "a calculated one from the Open Quantum Materials Database"}, "ground_state": {"method": "r²SCAN", "program": "dft", "energy_above_hull_meV_per_atom": 18, "band_gap_eV": 4.33, "band_gap_with_spin_orbit_eV": 4.11, "magnetic_order": "none"}, "run_times": {"this_property": ["HSE06 single point with band energies, 2 runs (15 atoms): 9 s (18 k-points, bands at 4 k-points) and 18 s (24 k-points, bands at 7 k-points) on 16 vCPUs.", "HSE06+SOC single point with band energies (15 atoms, 18 k-points, bands at 4 k-points): 46 s on 16 vCPUs (AMD EPYC).", "Together these used 19 vCPU-minutes."]}}